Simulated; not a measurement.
{"formula": "CdZn7Se8", "space_group": "F-43m", "property": "piezoelectric response", "method": {"name": "r²SCAN, from the Berry phases and stresses of strained cells, the Born charges and the vibrations at Γ, at 0 K", "program": "dft", "known_error": "In our tests of r²SCAN on three crystals like wurtzite, d₃₃ was 2 to 20% from the measured one, and a soft crystal's coefficients, or those whose electrons' and atoms' parts largely cancel, can be much further off."}, "notes": ["The coefficients are the independent ones of one domain, in Voigt's notation, with x along a and y in the plane of a and b. e is for a held strain, and d for a free crystal.", "The remaining notes are on the crystal's structure and ground state.", "The gap in r²SCAN is typically 20 to 30% too narrow, by our tests."], "caution": "Some of these results are doubtful; see the notes after them.", "structure": {"cell": {"a": 11.452}, "sites": [["Cd", "4a", 0, 0, 0], ["Zn", "4b", 0.5, 0.5, 0.5], ["Zn", "24g", 0.0007, 0.25, 0.25], ["Se", "16e", 0.3749, 0.3749, 0.3749], ["Se", "16e", 0.8692, 0.8692, 0.8692]], "relaxed_in": "r²SCAN", "starting_structure": "an ordered model of a disordered alloy, made by putting other elements into a structure from the Materials Project or the Crystallography Open Database and relaxing it with the learned potential PET-OMat"}, "values": {"largest_longitudinal_e_C_per_m2": 0.03, "largest_longitudinal_d_pC_per_N": 0.4, "largest_shear_d_pC_per_N": 0.7, "size_of_hydrostatic_d_pC_per_N": 0.0, "largest_longitudinal_g_mV_m_per_N": 4.6, "largest_thickness_coupling_k2_percent": 0.0, "largest_shear_thickness_coupling_k2_percent": 0.0, "largest_clamped_film_e31f_C_per_m2": 0.03, "largest_harvesting_figure_GPa": 0.0, "e_C_per_m2": {"e14": -0.03}, "d_pC_per_N": {"d14": -0.7}, "elastic_constants_GPa": {"C11": 85.4, "C12": 51.9, "C44": 37.3}}, "ground_state": {"method": "r²SCAN", "program": "dft", "energy_above_hull_meV_per_atom": 12, "magnetic_order": "none"}, "notes_on_the_results": {"notes": ["The longitudinal e is largest in size along [111], at −0.03 C/m². Of that, +0.80 comes from the electrons with the atoms held, and −0.83 from the atoms' shifts.", "A plate's most nearly longitudinal thickness vibration has a coupling k² of under 0.1%, however the plate is cut. A shear thickness vibration's k² is under 0.1% in any cut.", "In a film that its substrate holds in the plane, the transverse coefficient e₃₁,f, which is the charge on its faces for a stretch in the plane, is up to 0.03 C/m² in size, with the film's normal along [001]. The harvesting figure e₃₁,f²/ε is under 0.1 GPa.", "In size, the largest longitudinal d is 0.4 pC/N, along [111]. The largest voltage coefficient g of a plate with electrodes on its faces, which is d over the free crystal's permittivity, both along its normal, is 4.6 mV m/N, along [111]. The largest shear coefficient of any cut is 0.7 pC/N in size, with the field along [001], and the shear in the plane normal to the field. The crystal isn't polar, so an equal pressure on all sides gives no polarisation.", "No total e here reaches 0.1 C/m², and two programs' values can differ by 0.02 C/m², so e and the figures that follow from it are rough."]}, "run_times": {"this_property": ["r²SCAN DFPT Γ-point phonons, permittivity and Born charges with their ground state (16 atoms, 4×4×4 k-mesh, 4×4×4 k-mesh for the density and further k-points of its own for the field's response): 78 s on 16 vCPUs (AMD EPYC).", "r²SCAN single point with Berry-phase polarisation, 3 runs (16 atoms, 4×4×4 k-mesh): 48 s to 1.7 min each on 4 vCPUs (AMD EPYC), summing to 3.9 min.", "Together these used 36 vCPU-minutes."]}}